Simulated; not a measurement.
{"formula": "As2SeS2", "space_group": "P2_1/c", "property": "orbital make-up of the electronic states", "method": {"name": "r²SCAN+rVV10, with Löwdin's projections of the states", "program": "our DFT code", "known_error": "In our tests on 61 crystals, our DFT code and VASP agreed within 0.05 eV on a centre and 1 point on a share nine times in ten, but another choice of orbitals often changes a share by 10 to 60% of itself, and typically moves a centre by 0.1 eV, or by 0.3 for an early metal's d and 0.7 for a metal's p."}, "notes": ["Our DFT code projects the states on free atoms' orbitals, made orthogonal by Löwdin's method, and our own script averages over energy, so counts and shares are approximate.", "A shell's centre is the mean energy of the middle 80% of its filled states, over all its element's atoms, and its marks are the means around their 10% and 90% points. Its count includes its share of the bonds, so a formally empty shell has one too.", "Energies are from the valence-band top, and states are counted down to −17 eV. A shell may have gaps between its marks, so its centre is a mean and needn't be a level. Weight in a distant band can pull a mark far out, and the centre too.", "The shares of the highest filled and the lowest empty state are means over any states that are degenerate with them. Those within 0.3 eV can differ, since a flatter band nearby can outweigh that state.", "The rest of the states lies in shells that aren't named, such as most elements' outer s, or in no orbital, as between the atoms.", "These states are calculated without spin–orbit coupling, which would split Se 4p.", "The remaining notes are on the crystal's structure and ground state.", "The gap in r²SCAN+rVV10 is typically 20 to 30% too narrow, by our tests."], "caution": "The crystal's structure or ground state is in some doubt; see the notes after the results.", "values": {"filled_shells": {"As 4s": {"electrons_per_atom": 1.8, "centre_eV": -10.37, "lower_mark_eV": -15.1, "upper_mark_eV": -2.6}, "As 4p": {"electrons_per_atom": 2.8, "centre_eV": null, "lower_mark_eV": null, "upper_mark_eV": -1.4}, "Se 4p": {"electrons_per_atom": 4.3, "centre_eV": -2.67, "lower_mark_eV": -6.6, "upper_mark_eV": -0.7}, "S 3p": {"electrons_per_atom": 4.4, "centre_eV": -2.74, "lower_mark_eV": -6.9, "upper_mark_eV": -0.6}}, "shares_within_0.3_eV_of_the_valence_band_top_percent": {"S 3p": 58, "Se 4p": 20, "As 4p": 13, "As 4s": 7, "the rest": 2}, "shares_within_0.3_eV_of_the_conduction_band_bottom_percent": {"As 4p": 42, "Se 4p": 27, "S 3p": 15, "As 4s": 7, "the rest": 8}, "shares_of_the_highest_filled_state_percent": {"S 3p": 70, "As 4p": 11, "Se 4p": 10, "As 4s": 7, "the rest": 2}, "shares_of_the_lowest_empty_state_percent": {"As 4p": 41, "Se 4p": 28, "S 3p": 15, "As 4s": 8, "the rest": 8}}, "structure": {"cell": {"a": 4.483, "b": 9.459, "c": 11.922, "beta": 107.48}, "sites": [["As", "4e", 0.053, 0.1288, 0.2786], ["As", "4e", 0.288, 0.673, 0.9832], ["Se", "4e", 0.1803, 0.0825, 0.6633], ["S", "4e", 0.0603, 0.7044, 0.5987], ["S", "4e", 0.3688, 0.6313, 0.3831]], "relaxed_in": "r²SCAN+rVV10", "starting_structure": "a calculated one from the Materials Project"}, "ground_state": {"method": "r²SCAN+rVV10", "program": "our DFT code", "energy_above_hull_meV_per_atom": 20, "magnetic_order": "none"}, "notes_on_the_results": {"notes": ["Part of As 4p lies far down, among the s bands, which pull its lower mark down to −12.0 eV, and can pull its centre too, which comes out at −4.40 eV, so neither is given as a value.", "The remaining notes are on the crystal's structure and ground state.", "The crystal's relaxation moved far from the starting structure.", "The crystal lies 20 meV per atom above another structure of this formula, one from our own calculations in space group P2_1/c too but with its atoms arranged differently."]}, "run_times": {"this_property": ["Our DFT code, r²SCAN+rVV10 single point with density of states (20 atoms, 54 k-points, 390-point k-mesh for the density of states): 61 s on 16 vCPUs (AMD EPYC)."]}}